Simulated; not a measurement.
{"formula": "Gd3ScO6", "space_group": "Cmc2_1", "property": "band gap and magnetic moments under pressure", "method": {"name": "r²SCAN, from cells of slightly less and more volume with the shape and atoms relaxed, at 0 K", "program": "dft", "known_error": "In our tests of r²SCAN on nine mostly stiff crystals without moments, the gap's dE/d ln V was on average 1.0 eV from the measured one and its dE/dP 7 meV per GPa, though a soft crystal's error per GPa can be many times that, and those tests say nothing of a magnet's slopes."}, "notes": ["The remaining notes are on the crystal's structure and ground state.", "The gap in r²SCAN is typically 20 to 30% too narrow, by our tests.", "r²SCAN can choose the wrong magnetic order, or give one to a crystal that really has none."], "caution": "Some of these results are doubtful; see the notes after them.", "structure": {"cell": {"a": 9.063, "b": 11.091, "c": 5.597}, "sites": [["Gd", "4a", 0, 0.1033, 0], ["Gd", "8b", 0.1993, 0.3877, 0.0514], ["Sc", "4a", 0, 0.3392, 0.5671], ["O", "4a", 0, 0.2777, 0.2264], ["O", "4a", 0, 0.4827, 0.8234], ["O", "8b", 0.1548, 0.25, 0.7412], ["O", "8b", 0.1599, 0.0135, 0.2743]], "relaxed_in": "r²SCAN", "starting_structure": "a calculated one from the Open Quantum Materials Database"}, "values": {"gap_slope_with_pressure_meV_per_GPa": -4.1, "gap_slope_with_log_volume_eV": 0.58, "least_direct_gap_slope_with_log_volume_eV": 0.61, "log_moment_slope_with_log_volume": 0.02, "hydrostatic_bulk_modulus_GPa": 141}, "ground_state": {"method": "r²SCAN", "program": "dft", "energy_above_hull_meV_per_atom": 58, "band_gap_eV": 4.05, "magnetic_order": "antiferromagnetic", "kind_of_order_is_decided_in_this_method": false}, "notes_on_the_results": {"notes": ["With 2% less and more volume (steps of 0.02 in ln V), and the shape and atoms relaxed, in the same magnetic order, the pressure changes by +2.95 and −2.69 GPa, which is a bulk modulus of 141 GPa. Each 1% of volume changes a by 0.37%, b by 0.35% and c by 0.28%.", "The r²SCAN gap changes by −12 meV when squeezed and by +11 meV when stretched, so dE/d ln V is 0.58 eV and dE/dP is −4.1 meV per GPa.", "The least direct gap changes by −12 meV when squeezed and by +12 meV when stretched, so its dE/d ln V is 0.61 eV and its dE/dP is −4.3 meV per GPa.", "The integral of the spin density's size, which is 2.12 μB per atom, changes by −0.03% when squeezed and by +0.03% when stretched, so d ln m/d ln V is 0.02.", "A slope of under 1 eV in the volume is within the method's error, so even its sign is unsure.", "The remaining notes are on the crystal's structure and ground state.", "The crystal lies 58 meV per atom above another structure of this formula, one built by analogy with a form of Ho₃ScO₆, in space group R-3.", "The magnetic order is undecided, since the lowest states are too close to rank with confidence.", "The gap depends on the order: in r²SCAN and on the same k-points, another state, with a net moment of 7.0 μB per formula unit, has a gap that is 0.08 eV narrower."]}, "run_times": {"this_property": ["r²SCAN relaxation in a fixed cell, 6 runs (20 atoms, 128 k-points, spin-polarised): from 68 s (3 steps) to 2.1 min (5 steps) on 16 vCPUs (AMD EPYC), summing to 9.6 min.", "r²SCAN single point with band energies, 3 runs (20 atoms, 128 k-points, spin-polarised): from 36 s (bands at 24 k-points) to 56 s (bands at 67 k-points) on 16 vCPUs (AMD EPYC), summing to 2.1 min.", "Together these used 3.1 vCPU-hours."]}}